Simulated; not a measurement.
{"formula": "BaO2", "space_group": "I4/mmm", "property": "doping limits", "method": {"name": "r²SCAN supercells of the charged native defects, at one k-point, corrected for their size, and set against HSE06's band edges", "program": "VASP 6.6.1, with our DFT code for the band edges and the permittivity, and pydefect 0.10.1 for the correction", "known_error": "Where two crystals' limits differed by 0.75 eV or more, the one with the lower value had reached the higher measured carrier density in 26 of 26 p-type pairs, mostly against three oxides, and 36 of 47 n-type ones, and in wide gaps the limits can be too hopeful by 0.7 eV or more."}, "notes": ["The limits are from vacancies of Ba and O; the vacancy of a whole O₂ group; interstitial Ba and O; the antisites Ba on O and O on Ba. Net charges are in brackets, with any spin. The elements' usual charges are no guide here, so each is taken with its electrons paired at growing charges of both signs, up to one that is too great for it, and beyond 4 only as far as its ions' full charges lead. One that involves only Ba keeps its usual charge, though. Unpaired electrons are tried where one of those states has a level for them. A listed state needn't be the defect's stable one anywhere in the gap, and at a high charge may include carriers that the host traps beside it. A defect that rebuilds its bonds in a way that wasn't calculated may cost less, which would make a limit too hopeful. No group was calculated as an interstitial. The supercell has 48 atoms, and its images lie 10.3 Å apart. There, at one mean-value k-point, away from Γ, VASP relaxed 39 defect structures with PBEsol, and then, with r²SCAN, each defect's best at each charge that it held. A relaxation stops, often at its first step in the second functional, once it is predicted to gain under 4 meV more in the first or 8 meV in the second, and that gain is counted. One that runs out of steps may have up to 50 meV left. The size correction (after Kumagai and Oba) uses a static permittivity of 13.0 to 14.5 by axis.", "A limit is the Fermi level at which the first of these native defects costs nothing, and says nothing of whether a dopant dissolves or is shallow.", "Aligned by the mean electrostatic potential, HSE06's valence-band top lies 0.83 eV below r²SCAN's, and its conduction-band bottom 0.38 eV above r²SCAN's, whose gap is 2.61 eV with the supercell's settings. HSE06 can make a gap this wide too narrow, and both limits too hopeful. In our tests the limits were up to 0.7 eV too hopeful in main-group oxides and nitrides, and the gaps fell shortest in salts, while those of titanates and a tantalate were about right. The chemical potentials are bounded by the crystal's competing phases, calculated in our DFT code with r²SCAN at 0 K, and by O₂ at 1000 K and 1 bar, with free energies from CODATA and the NIST-JANAF tables. Any lower form of its own formula is ignored.", "The remaining notes are on the crystal's structure and ground state.", "The gap in r²SCAN is typically 20 to 30% too narrow, by our tests."], "caution": "Some of these results are doubtful; see the notes after them.", "values": {"host_band_gap_eV": 3.82, "p_type_limit_above_valence_band_eV": 0.42, "n_type_limit_below_conduction_band_eV": null, "growth_for_these_limits": "the one that needs the least gas", "are_only_lower_bounds": true}, "structure": {"cell": {"a": 3.81, "c": 6.858}, "sites": [["Ba", "2a", 0, 0, 0], ["O", "4e", 0, 0, 0.3921]], "relaxed_in": "r²SCAN", "starting_structure": "a measured one from the Crystallography Open Database"}, "ground_state": {"method": "r²SCAN", "program": "our DFT code", "energy_above_hull_meV_per_atom": 0, "magnetic_order": "none"}, "notes_on_the_results": {"notes": ["p-type limit: 0.42 eV, counted from the valence-band top into the gap. With the Fermi level there, the O₂ vacancy (2+) costs nothing. This is with chemical potentials, counted from the elements at 0 K, of −4.78 eV for Ba and −0.74 eV for O, in equilibrium with solid BaO from the Materials Project. By these energies the crystal can't form from O₂ at 1000 K and 1 bar (−1.10 eV for O), so the growth that needs the least of that gas is taken, whether or not it is the best. For p-type doping it is usually the worst.", "In that growth, with the Fermi level at the valence-band top, the formation energies, in the order in which the donors would pin it, are −0.83 eV for the O₂ vacancy (2+), −0.27 eV for the O₂ vacancy (3+, spin 1/2), 2.42 eV for Ba on O (2+), 1.62 eV for the O₂ vacancy (+, spin 1/2), 3.54 eV for interstitial Ba (2+) and 5.13 eV for interstitial Ba (+, spin 1/2). Where a defect costs more at a greater charge, by these energies it never takes that charge with the Fermi level in the gap. Around the O₂ vacancy (2+), its 4 nearest Ba (at first 2.69 Å away) move about 0.15 Å outwards, counted from where the group's middle was.", "n-type limit: not settled, since the atoms didn't settle around the O vacancy (2−) and the O vacancy (4−) and the whole cell rearranged around O on Ba (4−), which might pin first. The structures that did settle put it at 1.40 eV or more, counted from the conduction-band bottom into the gap. With the Fermi level at that value, the Ba vacancy (2−) costs nothing. This is in the same growth.", "In that growth, with the Fermi level at the conduction-band bottom, the formation energies, in the order in which the acceptors would pin it, are −2.81 eV for the Ba vacancy (2−), −2.76 eV for O on Ba (3−, spin 1/2), −3.41 eV for interstitial O (4−), −2.08 eV for interstitial O (3−, spin 1/2), −1.31 eV for interstitial O (2−), −1.08 eV for O on Ba (2−) and 0.37 eV for interstitial O (−, spin 1/2). For the O₂ vacancy (2−), the O₂ vacancy (4−), Ba on O (2−) and Ba on O (4−) there is only a rough estimate from PBEsol, by which each would pin the Fermi level later. Around the Ba vacancy (2−), its 10 nearest O (at first 2.69 to 2.79 Å away) move about 0.1 Å outwards.", "The O vacancy (2+), the O vacancy (+), the O₂ vacancy (4+), interstitial O (2+), interstitial O (+), Ba on O (4+), Ba on O (3+), O on Ba (2+) and O on Ba (+) are left out, since each doesn't hold that charge here, and takes electrons from the valence band or from distant atoms. Whether a defect holds a charge was tested only in PBEsol or r²SCAN, so a state that is left out might be held with the Fermi level between r²SCAN's band edge and HSE06's. The p-type limit lies beyond r²SCAN's own band edge, so such a state could pin the Fermi level sooner. One of the runs for each of interstitial O (2+) and O on Ba (4−) gave no usable energy, so a cheaper form may have been missed. A hole or an electron in a wide orbital that is made of a band's own states is taken to move with that band's edge from r²SCAN to HSE06. The formation energies above include that change, which is 0.83 eV for the O₂ vacancy (3+, spin 1/2).", "A self-trapped hole in the perfect crystal, which isn't counted here, costs nothing with the Fermi level 0.93 eV above the valence-band top, so by this method it pins the Fermi level there first.", "The remaining notes are on the crystal's structure and ground state.", "Learned potentials relaxed some other structures of this formula and put them higher, and DFT didn't calculate them, so one may still be lower."]}, "run_times": {"this_property": ["Our DFT code, r²SCAN single point (3 atoms, 200 k-points): 3 s on 4 vCPUs (Intel Xeon).", "Our DFT code, HSE06 single point with band energies (3 atoms, 6×6×6 k-mesh, bands at 1 k-point): 5 s on 16 vCPUs (AMD EPYC).", "Our DFT code, r²SCAN single point with band energies (3 atoms, 432 k-points, bands at 4 k-points): 2 s on 4 vCPUs (AMD EPYC).", "Our DFT code, r²SCAN DFPT Γ-point phonons, permittivity and Born charges with their ground state (3 atoms, 7×7×7 k-mesh, 7×7×7 k-mesh for the density and further k-points of its own for the field's response): 7 s on 4 vCPUs (AMD EPYC).", "pydefect, finite-size charge corrections, 50 runs: 2 to 4 s each on 4 vCPUs (AMD EPYC), summing to 2.0 min.", "Our DFT code, r²SCAN DFPT permittivity and Born charges with their ground state (3 atoms, 7×7×7 k-mesh, 7×7×7 k-mesh for the density and further k-points of its own for the field's response): 11 s on 4 vCPUs (AMD EPYC).", "Our DFT code, RPA@r²SCAN dielectric matrix at one q-point with its ground state (3 atoms, 2×2×2 k-mesh, 447 empty bands, 150 eV screening cutoff): 5 s on 4 vCPUs (AMD EPYC).", "Our DFT code, DD-RSH-CAM single point (3 atoms, 6×6×6 k-mesh): 9 s on 16 vCPUs (AMD EPYC).", "Our DFT code, DD-RSH-CAM's screened stand-in single point with band energies (3 atoms, 6×6×6 k-mesh, bands at 1 k-point): 7 s on 16 vCPUs (AMD EPYC).", "Its runs, timed or not, include those on the perfect crystal, and any on an element, but not those behind its hull of competing phases."]}}